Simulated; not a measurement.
{"formula": "CaUPd6", "space_group": "P4/mmm", "property": "plasma frequency and Fermi velocity", "method": {"name": "r²SCAN", "program": "The DFT code and BoltzTraP2 26.3.1", "known_error": "In our tests on 28 metals, its plasma frequencies missed the measured ones by 13% in the median and were mostly too high, most of all in the magnets Fe and FeSn, at 1.7 and 2.6 times the measured."}, "notes": ["BoltzTraP2 interpolated the bands from 335 irreducible k-points. The sums over the Fermi surface are at 300 K, without spin–orbit coupling. The plasma frequency is Drude's, unscreened. All electrons are taken to have one mean free path λ, which isn't calculated. Correlations that make electrons heavier are left out.", "In reality an actinide's 5f bands are much changed by spin–orbit coupling and by correlation, which are left out, so these figures are only a rough guide wherever those bands reach the Fermi level.", "These are the figures of the magnetic order that is given, and can change much with that order.", "The remaining notes are on the crystal's structure and ground state.", "A partly filled 5f shell has several states in r²SCAN, and a calculation can end in one that is up to 0.1 eV per atom above the lowest, with another gap and another ranking of the magnetic orders. In our tests, r²SCAN's volumes for metals with moments on uranium ran from 4% too small to 7% too large.", "DFT can miss strong correlation in the 5f bands of uranium, so the real states at the Fermi level may be quite different.", "r²SCAN can give a metal moments that are too large, or that the real one lacks, and can choose the wrong order."], "caution": "The crystal's structure or ground state is in some doubt; see the notes after the results.", "values": {"plasma_frequency_eV": 2.96, "rms_fermi_velocity_1e5_m_per_s": 4.27, "resistivity_times_mean_free_path_1e-16_ohm_m2": 25.6, "lowest_plasma_frequency_eV": 2.16, "highest_plasma_frequency_eV": 3.29, "resistivity_times_mean_free_path_along_best_axis_1e-16_ohm_m2": 21.8, "resistivity_times_mean_free_path_along_worst_axis_1e-16_ohm_m2": 39.0}, "structure": {"cell": {"a": 4.116, "c": 8.163}, "sites": [["Ca", "1a", 0, 0, 0], ["U", "1b", 0, 0, 0.5], ["Pd", "1c", 0.5, 0.5, 0], ["Pd", "1d", 0.5, 0.5, 0.5], ["Pd", "4i", 0, 0.5, 0.258]], "relaxed_in": "r²SCAN", "starting_structure": "a calculated one from the Alexandria database"}, "ground_state": {"method": "r²SCAN", "program": "dft", "energy_above_hull_meV_per_atom": 0, "magnetic_order": "antiferromagnetic"}, "notes_on_the_results": {"notes": ["The plasma frequency is 3.29 eV in the ab plane and 2.16 along c, with a root mean square of 2.96. On their own k-mesh, these sums have 0.32 states per eV and atom at the Fermi level.", "The resistivity times λ is 21.8 × 10⁻¹⁶ Ω m² in the ab plane and 39.0 along c, with a harmonic mean of 25.6.", "The remaining notes are on the crystal's structure and ground state.", "The ground state's moments on uranium are the spins alone, without the orbital moments that spin–orbit coupling brings. The real moments on uranium, and their order, may be quite different, and in many such metals they vanish."]}, "run_times": {"this_property": ["r²SCAN single point with band energies, 8 runs (16 atoms, 324 k-points, spin-polarised): from 90 s (bands at 56 k-points) to 2.1 min (bands at 160 k-points) on 16 vCPUs (Intel Xeon), summing to 15 min.", "BoltzTraP2, band interpolation and Boltzmann transport, 3 runs (16 atoms, 12 bands): from 6 s (56 irreducible k-points) to 7 s (335 irreducible k-points) on 4 vCPUs (AMD EPYC), summing to 20 s.", "Together these used 4.1 vCPU-hours."]}}